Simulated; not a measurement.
{"formula": "Ba4Rh3NbO12", "space_group": "R-3m", "property": "dilute substitutional solute", "of": {"solute": "N", "on_the_site_of": "O"}, "method": {"name": "r²SCAN supercell, relaxed in a fixed cell and corrected for its strain", "program": "dft", "known_error": "In pure non-magnetic metals, plain r²SCAN missed 22 measured heats of solution by 0.13 eV on average and up to 0.5, 32 changes of volume by 0.6 Å³ and up to 3.8, with transition metals' the worst, and 18 bindings with a vacancy by 0.07 eV and up to 0.2, and all three heats at saturation were 0.3 to 0.7 eV too high; no compound was checked."}, "notes": ["One atom of N took the place of one of O in a supercell of 60 atoms that repeats every 10.0 Å, and the atoms were relaxed in the fixed cell. Each of two unlike sites was calculated.", "An element's sites are numbered in the order in which the structure lists them."], "values": {"heat_of_solution_from_its_element_eV": null, "heat_of_solution_at_saturation_eV": null, "change_of_volume_Å3_per_solute_atom": null}, "structure": {"cell": {"a": 5.776, "c": 28.353}, "sites": [["Ba", "6c", 0, 0, 0.2137], ["Ba", "6c", 0, 0, 0.3709], ["Rh", "3a", 0, 0, 0], ["Rh", "6c", 0, 0, 0.087], ["Nb", "3b", 0, 0, 0.5], ["O", "18h", 0.1584, 0.8416, 0.9565], ["O", "18h", 0.1636, 0.8364, 0.5398]], "relaxed_in": "r²SCAN", "starting_structure": "a guess, made by putting other elements into another crystal's structure, and relaxing or resizing it with learned potentials"}, "ground_state": {"method": "r²SCAN", "program": "dft", "energy_above_hull_meV_per_atom": 0, "magnetic_order": "none"}, "notes_on_the_results": {"notes": ["With the N on O2, a check fails. It changes the moments of atoms over 5.0 Å away by up to 0.5 μB, so the supercell has left the crystal's magnetic state. So the numbers below are only as calculated, and none counts as a value.", "Its heat of solution on O1 is 1.71 eV, counted from N₂ molecules. That is for the growth of the host that favours the solute most, with a chemical potential, counted from the element at 0 K, of −1.77 eV for O, in equilibrium with elemental Rh, solid Ba₂RhNbO₆ (structure by analogy) and solid Ba₉Rh₈O₂₄ from the Materials Project. The heat would be 2.11 eV on O2. None of the compounds of N that were calculated would form first in that growth, so the heat at saturation is the same. The higher the heat at saturation, the less dissolves there. The other elements' sites weren't calculated, and may be cheaper.", "With the N on O1, relaxing moves the nearest atoms: 2 Rh by 0.03 Å inwards. The N ends 0.06 Å off the site, and as nearest neighbours has 2 Rh at 1.93 Å. By the cell's stress and the host's bulk modulus, each atom of N would swell the crystal by 2.1 Å³, or 15% of a mean atom's volume. The N has a moment of 0.49 μB. A real solute's may fluctuate or be screened, which this calculation can't show, and its size and heat depend on it. The cell has a net moment of 1.02 μB, along the solute's. The host's largest moments, up to 0.21 μB, are on 1 Rh at 2.0 Å from the solute's site.", "No site between the atoms was calculated. Each cell was relaxed again after the N had been pushed 0.3 Å off its place, so that no symmetry could hold it. That gained no more than 0.02 eV. A lower form may still have been missed. Zero-point motion and the entropy of vibrations are left out.", "The remaining notes are on the crystal's structure and ground state.", "The ground state's Fermi level lies about 0.3 eV below a gap of about 1.6 eV, with 2 holes between them for every 20 atoms."]}, "run_times": {"this_property": ["Choice of a supercell: 5 s on 16 vCPUs (Intel Xeon).", "r²SCAN single point, 7 runs: from 28 s (20 atoms, 576 k-points) to 16 min (60 atoms, 192 k-points, spin-polarised) on 16 vCPUs (Intel Xeon), summing to 36 min.", "r²SCAN relaxation in a fixed cell, 8 runs (60 atoms, 3×3×3 k-mesh): from 64 s (5 steps) to 7.1 min (spin-polarised, 14 steps) on 16 vCPUs (Intel Xeon), summing to 25 min.", "Together these used 16 vCPU-hours.", "Its runs, timed or not, include those on the perfect crystal, but not any shared ones behind its elements' energies and its competing phases."]}}